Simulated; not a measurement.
{"formula": "Gd2H2IBr3", "space_group": "P3m1", "property": "band gap", "method": {"name": "HSE06, without phonons or spin–orbit coupling, but for the values that name the coupling", "program": "dft", "known_error": "In our tests on ten ionic halides to which it gave 4 to 6 eV, HSE06 was 1.1 to 2.6 eV narrower than the measured band gap."}, "notes": ["Whether the gap is direct is judged in the zone of the magnetic cell, which is twice as large as the crystal's primitive cell and folds its bands.", "That is with the moments along c, and is only an estimate, since a magnet's band edges may be other states in the two methods.", "The remaining notes are on the crystal's structure and ground state.", "r²SCAN+rVV10 can choose the wrong magnetic order, or give one to a crystal that really has none."], "structure": {"cell": {"a": 3.906, "c": 14.34}, "sites": [["Gd", "1a", 0, 0, 0], ["Gd", "1a", 0, 0, 0.4834], ["H", "1b", "1/3", "2/3", 0.4836], ["H", "1c", "2/3", "1/3", 0.9974], ["I", "1b", "1/3", "2/3", 0.8489], ["Br", "1b", "1/3", "2/3", 0.1322], ["Br", "1c", "2/3", "1/3", 0.3508], ["Br", "1c", "2/3", "1/3", 0.6164]], "relaxed_in": "r²SCAN+rVV10", "starting_structure": "a calculated one from the Open Quantum Materials Database"}, "values": {"band_gap_eV": 4.15, "gap_type": "indirect, but nearly direct", "least_direct_gap_eV": 4.17, "band_gap_with_spin_orbit_eV": 3.69}, "ground_state": {"method": "r²SCAN+rVV10", "program": "dft", "energy_above_hull_meV_per_atom": 4, "band_gap_eV": 2.81, "band_gap_with_spin_orbit_eV": 2.35, "magnetic_order": "antiferromagnetic"}, "notes_on_the_results": {"notes": ["The gap with spin–orbit coupling is HSE06's, less the 0.46 eV that the coupling takes from the gap in r²SCAN+rVV10 on this structure."]}, "run_times": {"this_property": ["HSE06 single point with band energies (16 atoms, 30 k-points, bands at 8 k-points, spin-polarised): 2.3 min on 16 vCPUs (Intel Xeon)."]}}